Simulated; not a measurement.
{"formula": "SrMoO4", "space_group": "I4_1/a", "property": "Seebeck coefficient against doping and temperature", "of": {"carriers": "holes"}, "method": {"name": "Boltzmann equation at a constant relaxation time, on r²SCAN's bands with spin–orbit coupling", "program": "The DFT code and BoltzTraP2 26.3.1", "known_error": "In our only tests with gaps over 1 eV in r²SCAN, on three oxides and TiCoSb, whose gaps reach 2.2 eV, it fell short of all 14 measured coefficients, typically by a third."}, "notes": ["BoltzTraP2 interpolated the bands from 60 k-points that symmetry leaves distinct, and misses further points near the edges by about 2 meV.", "Each mass is that of one parabolic band with as many holes and the same conductivity or Seebeck coefficient.", "The values without an axis are for grains of all orientations side by side.", "While one sign of carrier conducts, the coefficient depends on how the relaxation time changes with energy, and not on its length. The second set of values has scattering in proportion to the density of states, which in doped crystals missed measurements by more, nearly always falling short, and sometimes had the wrong sign.", "Doping only moves the Fermi level in the static crystal's bands, which is crude at 10²¹ per cm³. Phonon drag and polarons are left out, and whether the crystal can be so doped or so heated isn't calculated.", "The remaining notes are on the crystal's structure and ground state.", "In a wide-gap oxide of Ti, V, Nb, Ta, Mo or W, the gap in r²SCAN is typically 0 to 15% below the measured edge of absorption, by our tests."], "caution": "Some of these results are doubtful; see the notes after them.", "values": {"net_doping_per_cm3": [1e+18, 1e+19, 1e+20, 1e+21], "seebeck_coefficient_microvolt_per_K": {"300 K": [735, 536, 341, 162], "600 K": [817, 619, 421, 226], "900 K": [857, 659, 461, 264]}, "seebeck_coefficient_with_scattering_by_density_of_states_microvolt_per_K": {"300 K": [647, 449, 257, 97], "600 K": [756, 558, 360, 172], "900 K": [811, 613, 415, 220]}, "seebeck_coefficient_by_axis_microvolt_per_K": {"a": {"300 K": [738, 540, 344, 165], "600 K": [817, 619, 421, 226], "900 K": [853, 655, 456, 259]}, "c": {"300 K": [706, 508, 312, 130], "600 K": [816, 618, 421, 233], "900 K": [898, 700, 502, 311]}}, "conductivity_over_relaxation_time_1e18_per_ohm_m_s": {"300 K": [0.0075, 0.075, 0.74, 6.7], "600 K": [0.0054, 0.054, 0.53, 5.0], "900 K": [0.004, 0.04, 0.4, 3.8]}, "conductivity_over_relaxation_time_by_axis_1e18_per_ohm_m_s": {"a": {"300 K": [0.01, 0.1, 1.0, 9.2], "600 K": [0.0074, 0.074, 0.73, 6.9], "900 K": [0.0055, 0.054, 0.54, 5.2]}, "c": {"300 K": [0.0023, 0.023, 0.22, 1.8], "600 K": [0.0014, 0.014, 0.14, 1.2], "900 K": [0.0011, 0.011, 0.11, 1.1]}}, "fermi_level_below_the_valence_band_top_eV": {"300 K": [-0.15, -0.09, -0.03, 0.04], "600 K": [-0.37, -0.25, -0.13, -0.01], "900 K": [-0.62, -0.44, -0.26, -0.07]}, "conductivity_mass_in_electron_masses": {"300 K": [3.8, 3.8, 3.8, 4.2], "600 K": [5.2, 5.3, 5.3, 5.6], "900 K": [7.0, 7.0, 7.1, 7.4]}, "seebeck_mass_in_electron_masses": {"300 K": [6.5, 6.5, 6.5, 6.8], "600 K": [6.1, 6.1, 6.1, 6.0], "900 K": [5.6, 5.6, 5.6, 5.5]}, "highest_power_factor_over_relaxation_time_1e10_W_per_m_K2_s": {"300 K": 18, "600 K": 26, "900 K": 26}, "doping_at_that_power_factor_per_cm3": {"300 K": 1e+21, "600 K": 1e+21, "900 K": 1e+21}, "seebeck_coefficient_at_that_power_factor_microvolt_per_K": {"300 K": 162, "600 K": 226, "900 K": 264}, "gap_of_these_bands_eV": 4.16}, "structure": {"origin_choice": 2, "cell": {"a": 5.411, "c": 11.987}, "sites": [["Sr", "4a", 0, 0.25, 0.125], ["Mo", "4b", 0, 0.25, 0.625], ["O", "16f", 0.138, 0.0137, 0.7065]], "relaxed_in": "r²SCAN", "starting_structure": "a measured one from the Crystallography Open Database"}, "ground_state": {"method": "r²SCAN", "program": "dft", "energy_above_hull_meV_per_atom": 0, "magnetic_order": "none"}, "notes_on_the_results": {"notes": ["The bands have a gap of 4.16 eV, against a gap of 4.16 eV without spin–orbit coupling.", "Within 0.3 eV of their top, the valence bands have maxima at Γ (one valley, shared by 2 bands), at a point near k = (0.18, 0.57, 0) (4 valleys, 0.21 eV lower) and at a point near k = (0, 0, 0.44) (2 valleys, 0.22 eV lower). Here k is in the reciprocal axes of the conventional cell. Valleys with a barrier of under 15 meV between them count as one.", "The highest power factor is sought among the dopings of 10¹⁷ to 10²¹ per cm³ that give the coefficient the carriers' own sign, and leave the Fermi level within 0.5 eV of the gap. At 300, 600 and 900 K it is still rising at one of those limits.", "The remaining notes are on the crystal's structure and ground state.", "Learned potentials relaxed some other structures of this formula and put them higher, and DFT didn't calculate them, so one may still be lower."]}, "run_times": {"this_property": ["r²SCAN+SOC single point with band energies, 2 runs (12 atoms, 75 k-points): 14 s (bands at 34 k-points) and 17 s (bands at 50 k-points) on 16 vCPUs (AMD EPYC).", "BoltzTraP2, band interpolation and Boltzmann transport (12 atoms, 13 bands, 60 irreducible k-points): 5 s on 4 vCPUs (Intel Xeon).", "BoltzTraP2, band interpolation and search for valleys (12 atoms, 13 bands, 60 irreducible k-points): 2 s on 4 vCPUs (Intel Xeon).", "Together these used 8.7 vCPU-minutes."]}}